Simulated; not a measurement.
{"formula": "AgZnF3", "space_group": "Pm-3m", "property": "effective masses", "method": {"name": "r²SCAN without spin–orbit coupling or phonons, as the bare bands' conductivity masses, averaged over each edge's carriers at 300 K", "program": "The DFT code and BoltzTraP2 26.3.1"}, "notes": ["The distance to the next band is the least at one k-point, among the states within 0.1 eV of the edge.", "Spin–orbit coupling splits a degenerate valence top, and in our tests on nine cubic crystals made the holes' density-of-states mass 1.8 times lighter.", "The remaining notes are on the crystal's structure and ground state.", "A real form can lie above another if it is made at high pressure or temperature. DFT can also misrank two forms, as r²SCAN puts rutile above anatase, and hcp Co above bcc.", "r²SCAN puts Cu's and Ag's filled d levels too high, so such a compound's gap is typically 1 to 2 eV too narrow, and can close."], "caution": "Some of these results are doubtful; see the notes after them.", "values": {"electron_mass_mₑ": 0.44, "electron_density_of_states_mass_mₑ": 0.44, "effective_density_of_conduction_states_at_300_K_per_cm3": 7.3e+18, "conduction_bottom_at": "Γ", "distance_to_the_next_conduction_band_eV": "over 5", "hole_mass_mₑ": 1.3, "hole_density_of_states_mass_mₑ": 8.4, "effective_density_of_valence_states_at_300_K_per_cm3": 6.1e+20, "valence_top_at": "R", "distance_to_the_next_valence_band_eV": 0.0}, "structure": {"cell": {"a": 3.984}, "sites": [["Ag", "1a", 0, 0, 0], ["Zn", "1b", 0.5, 0.5, 0.5], ["F", "3c", 0, 0.5, 0.5]], "relaxed_in": "r²SCAN", "starting_structure": "a calculated one from the Materials Project"}, "ground_state": {"method": "r²SCAN", "program": "dft", "energy_above_hull_meV_per_atom": 33, "magnetic_order": "none"}, "notes_on_the_results": {"notes": ["Electrons, whose edge lies at Γ: 0.44 mₑ in all directions. Their density-of-states mass, with all bands and valleys, is 0.44 mₑ. At the edge's own wavevector, the next band lies 5.37 eV higher. Among the states within 0.1 eV of the edge, that vertical distance falls to about 5.32 eV.", "Two bands meet at the valence top.", "The gap of these bands, 2.04 eV, is well under HSE06's with spin–orbit coupling, 3.81, so their edges may be other states than the real ones, or have other shapes.", "The remaining notes are on the crystal's structure and ground state.", "The crystal lies 33 meV per atom above another structure of this formula, one built by analogy in space group R-3c."], "on_the_method": {"known_error": "These bands' gap is far from HSE06's, which our tests don't cover, and a light band's mass can then be off by a factor of two or more."}}, "run_times": {"this_property": ["r²SCAN single point with band energies, 7 runs (5 atoms, 128 k-points): from 2 s (bands at 44 k-points) to 8 s (bands at 320 k-points) on 4 vCPUs (AMD EPYC), summing to 29 s.", "BoltzTraP2, band interpolation and Boltzmann transport (5 atoms, 4 bands, 426 irreducible k-points): 25 s on 4 vCPUs (AMD EPYC).", "Together these used 3.6 vCPU-minutes."]}}